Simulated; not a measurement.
{"material": "P6₃/mmc Ti₃Al(0001) on P-3m1 SiTe₂(0001)", "family": "joints between two conductors", "design": {"substrate": "SiTe2", "film": "Ti3Al", "fit": 1}, "method": "One abrupt interface between two stoichiometric slabs in vacuum, at 0 K, with the film strained to the substrate. Indices are on the axes of each space group's standard setting. Each crystal was relaxed beforehand in r²SCAN+rVV10 in VASP. The learned potential PET-MAD ranked its faces and endings, and with D3 chose the arrangement, and but for magnetic metals and some other magnets set the film's thinning and inner displacements and each slab's far face, which DFT holds as they are. r²SCAN+rVV10 in our DFT code (PAW, 480 eV, dipole correction) relaxed up to 6 Å on each side of the interface, and the same atoms of each slab alone, for up to three pairs of endings. The values are those of the pair with the highest work of separation less the cost of its two cuts, which is the potential's less what the bare slabs gain in DFT.", "check_against_measurements": {"summary": "The works were compared with published values for 30 pairs. The 6 pairs of solid elements, whose values rest on estimated surface energies, were 0.27 J/m² off (root mean square), but the 24 of a metal on a carbide, nitride or boride, mostly measured as liquid drops and then raised by 28% (the median by which the solid metals' calculated surface energies exceed their liquids' measured surface tensions), were 1.3 J/m² too high on average, and their differences hardly beat predicting none (1.15 against 1.26 J/m²). The work functions of 41 faces, nearly all of elements, were 0.31 eV off, and 0.11 eV too low on average. Works between other compounds, and the distance, are unchecked. About a fifth of the library was added after this comparison: most of its magnets, ordered alloys and semimetals, every crystal of over 24 atoms, and those with Pr, Nd or a noble gas.", "properties": {"work of separation": {"bar": "missed, with an error in a change of 1.18 J/m², against a bar of 0.45 and 1.44 for predicting no change", "least_change_taken_as_resolved": "1.45 J/m²"}, "contact potential": {"bar": "missed, with an error in a change of 0.41 eV, against a bar of 0.30 and 0.82 for predicting no change", "least_change_taken_as_resolved": "0.45 eV"}}}, "warnings": ["Nothing tests how far the two crystals would react in time, or whether this interface could be grown. Other faces, endings or oxygen contents can give very different values."], "substrate": {"formula": "SiTe2", "space_group": "P-3m1", "lattice_lengths_A": [3.786, 3.786, 6.783], "face": "(0001)", "cells_in_the_ending": 1, "outer_planes_before_relaxing": "Te, Si at 1.6 Å", "on_the_relaxed_bare_face": "each element's outermost atom lies at a depth of 0.0 Å for Te and 1.6 Å for Si", "bare_work_function_eV": 5.05}, "film": {"formula": "Ti3Al", "space_group": "P6_3/mmc", "lattice_lengths_A": [5.74, 5.74, 4.624], "face": "(0001)", "cells_in_the_ending": 1, "outer_planes_before_relaxing": "Ti₃Al, Ti₃Al at 2.3 Å", "on_the_relaxed_bare_face": "each element's outermost atom lies at a depth of 0.0 Å for Al and 0.1 Å for Ti", "note": "The lattice lengths are the unstrained crystal's, and the bare levels the strained film's.", "bare_work_function_eV": 4.33}, "fit": "3 cells of Ti₃Al(0001) on 7 of SiTe₂(0001), with [1-100] along [5-4-10], in 86.9 Å² and 102 atoms; the film is strained by +0.7% and +0.7% in the plane and −0.3% along its normal", "values": {"work_of_separation_J_per_m2": 2.68, "shortest_distance_across_A": 2.56, "contact_potential_eV": -0.72}, "standard_errors": {}, "definitions": {"work_of_separation_J_per_m2": "The energy to part the interface into two relaxed slabs, with the film still strained.", "shortest_distance_across_A": "The shortest distance between an atom of the substrate and one of the film.", "contact_potential_eV": "The film's work function less the substrate's, on the bare faces that join."}, "search": ["the learned potential PET-MAD, with D3's dispersion, relaxed 32 placings, and has a work of separation of 2.67 J/m² for this one", "SiTe₂ ends, before relaxing and in one cell of its face, in Te, Si at 1.6 Å", "Ti₃Al ends, before relaxing and in one cell of its face, in Ti₃Al, Ti₃Al at 2.3 Å"], "other_endings": [], "bonding": "shortest distance across 2.56 Å (Ti–Te, the film's atom first); contacts within 1.17 times their covalent radii and 0.7 Å of both atoms' shortest: Ti–Te 19.6 per nm² at 2.56–3.27 Å, Al–Te 3.5 per nm² at 2.64–2.67 Å", "structure": {"cell_A": [[-1.893, 9.836, 0.0], [-7.572, -6.557, 0.0], [0.0, 0.0, 34.56]], "symbols": "Te Si Te Te Si Te Te Si Te Te Si Te Te Si Te Te Si Te Te Si Te Te Si Te Te Si Te Te Si Te Te Si Te Te Si Te Te Si Te Te Si Te Ti Ti Ti Al Ti Ti Ti Al Ti Ti Ti Al Ti Ti Ti Al Ti Ti Ti Al Ti Ti Ti Al Ti Ti Ti Al Ti Ti Ti Al Ti Ti Ti Al Ti Ti Ti Al Ti Ti Ti Al Ti Ti Ti Al Ti Ti Ti Al Ti Ti Ti Al Ti Ti Ti Al", "substrate_atoms": 42, "positions_from_the_learned_potential_A": [[-3.77, -2.19, 6.52], [-5.66, -3.28, 8.13], [-5.66, -1.1, 9.76], [-3.76, -2.2, 13.12], [-5.69, -3.32, 14.55], [-5.7, -1.13, 16.63], [-5.66, 1.08, 6.52], [-7.55, -0.0, 8.13], [-7.56, 2.18, 9.76], [-5.67, 1.09, 13.09], [-7.56, -0.04, 14.57], [-7.48, 2.18, 16.66], [-1.87, 1.08, 6.52], [-3.76, -0.0, 8.13], [-3.77, 2.18, 9.76], [-1.88, 1.06, 13.07], [-3.76, -0.0, 14.57], [-3.81, 2.11, 16.64], [-3.77, 4.36, 6.52], [-5.66, 3.28, 8.13], [-5.66, 5.46, 9.76], [-3.78, 4.36, 13.15], [-5.68, 3.29, 14.6], [-5.81, 5.41, 16.53], [-7.55, 4.36, 6.52], [-9.44, 3.28, 8.13], [-7.56, -4.38, 9.76], [-7.54, 4.35, 13.06], [-9.46, 3.28, 14.56], [-7.53, -4.42, 16.52], [-7.55, -2.19, 6.52], [-1.87, 3.28, 8.13], [-1.88, 5.46, 9.76], [-7.58, -2.19, 13.06], [-1.85, 3.25, 14.58], [-1.75, 5.34, 16.57], [-1.87, 7.64, 6.52], [-3.76, 6.55, 8.13], [-1.88, -1.1, 9.76], [-1.88, 7.62, 13.12], [-3.77, 6.55, 14.65], [-1.88, -0.93, 16.57], [-2.02, 5.85, 27.93], [-7.82, -2.75, 27.94], [-6.93, -0.19, 27.93], [-3.07, 3.15, 28.04], [-1.52, 2.61, 25.72], [-3.39, 4.76, 25.72], [-4.32, 2.07, 25.72], [-8.12, -1.22, 25.66], [-2.1, 5.87, 23.39], [-7.81, -2.83, 23.38], [-6.89, -0.15, 23.39], [-3.08, 3.15, 23.39], [-1.48, 2.65, 21.04], [-3.4, 4.74, 21.17], [-4.31, 2.06, 21.07], [-8.07, -1.23, 21.09], [-2.12, 5.94, 19.04], [-7.74, -2.69, 18.65], [-6.94, 0.02, 18.74], [-2.97, 3.24, 18.93], [-3.92, 0.38, 27.93], [-2.15, -1.66, 27.94], [-1.26, 0.9, 27.93], [-4.97, -2.31, 28.04], [-3.42, -2.85, 25.72], [-5.28, -0.7, 25.72], [-6.21, -3.39, 25.72], [-2.45, -0.13, 25.66], [-3.99, 0.4, 23.39], [-2.13, -1.74, 23.38], [-1.21, 0.95, 23.39], [-4.97, -2.31, 23.39], [-3.43, -2.87, 21.14], [-5.28, -0.71, 21.06], [-6.21, -3.43, 21.03], [-2.46, -0.09, 21.07], [-4.08, 0.3, 18.7], [-2.2, -1.81, 18.97], [-1.33, 0.99, 18.66], [-4.94, -2.45, 18.88], [-7.7, 4.75, 27.93], [-5.93, 2.71, 27.94], [-5.04, 5.27, 27.93], [-8.75, 2.06, 28.04], [-7.2, 1.52, 25.72], [-7.17, -6.16, 25.72], [-2.43, 7.54, 25.72], [-6.23, 4.24, 25.66], [-5.89, -5.06, 23.39], [-5.92, 2.64, 23.38], [-5.0, 5.32, 23.39], [-8.76, 2.06, 23.39], [-7.23, 1.53, 21.08], [-7.21, -6.14, 21.05], [-2.44, 7.56, 21.17], [-6.27, 4.21, 21.07], [-7.74, 4.65, 18.62], [-5.79, 2.57, 18.76], [-4.92, 5.26, 18.95], [-8.92, 2.1, 18.92]], "relaxed_positions_A": [[-3.77, -2.19, 6.52], [-5.66, -3.28, 8.13], [-5.66, -1.1, 9.76], [-3.78, -2.2, 13.12], [-5.68, -3.31, 14.6], [-5.66, -1.12, 16.73], [-5.66, 1.08, 6.52], [-7.55, -0.0, 8.13], [-7.56, 2.18, 9.76], [-5.66, 1.08, 13.16], [-7.58, -0.05, 14.63], [-7.48, 2.15, 16.75], [-1.87, 1.08, 6.52], [-3.76, -0.0, 8.13], [-3.77, 2.18, 9.76], [-1.86, 1.05, 13.09], [-3.73, -0.02, 14.6], [-3.81, 2.13, 16.75], [-3.77, 4.36, 6.52], [-5.66, 3.28, 8.13], [-5.66, 5.46, 9.76], [-3.77, 4.33, 13.13], [-5.67, 3.3, 14.63], [-5.8, 5.39, 16.57], [-7.55, 4.36, 6.52], [-9.44, 3.28, 8.13], [-7.56, -4.38, 9.76], [-7.54, 4.37, 13.09], [-9.45, 3.27, 14.58], [-7.53, -4.42, 16.58], [-7.55, -2.19, 6.52], [-1.87, 3.28, 8.13], [-1.88, 5.46, 9.76], [-7.58, -2.2, 13.11], [-1.86, 3.24, 14.61], [-1.72, 5.32, 16.6], [-1.87, 7.64, 6.52], [-3.76, 6.55, 8.13], [-1.88, -1.1, 9.76], [-1.85, 7.62, 13.11], [-3.77, 6.54, 14.59], [-1.85, -0.92, 16.6], [-2.03, 5.86, 27.98], [-7.83, -2.74, 27.99], [-6.94, -0.18, 27.98], [-3.08, 3.17, 28.09], [-1.53, 2.63, 25.77], [-3.4, 4.78, 25.77], [-4.33, 2.09, 25.77], [-8.13, -1.21, 25.71], [-2.11, 5.88, 23.44], [-7.82, -2.81, 23.43], [-6.9, -0.13, 23.44], [-3.08, 3.17, 23.44], [-1.48, 2.66, 21.11], [-3.41, 4.77, 21.19], [-4.32, 2.07, 21.11], [-8.09, -1.23, 21.15], [-2.13, 5.94, 19.05], [-7.76, -2.69, 18.69], [-6.98, 0.02, 18.82], [-2.98, 3.24, 18.99], [-3.92, 0.4, 27.98], [-2.15, -1.65, 27.99], [-1.26, 0.91, 27.98], [-4.97, -2.3, 28.09], [-3.42, -2.84, 25.77], [-5.29, -0.68, 25.77], [-6.22, -3.38, 25.77], [-2.45, -0.11, 25.71], [-4.0, 0.42, 23.44], [-2.14, -1.72, 23.43], [-1.22, 0.96, 23.44], [-4.98, -2.3, 23.44], [-3.43, -2.84, 21.17], [-5.3, -0.68, 21.09], [-6.24, -3.42, 21.09], [-2.45, -0.07, 21.13], [-4.06, 0.3, 18.79], [-2.2, -1.78, 19.0], [-1.32, 0.99, 18.7], [-4.96, -2.43, 18.95], [-7.71, 4.77, 27.98], [-5.94, 2.73, 27.99], [-5.05, 5.29, 27.98], [-8.76, 2.08, 28.09], [-7.21, 1.54, 25.77], [-7.18, -6.15, 25.77], [-2.43, 7.55, 25.77], [-6.24, 4.26, 25.71], [-5.89, -5.05, 23.44], [-5.93, 2.65, 23.43], [-5.0, 5.33, 23.44], [-8.76, 2.07, 23.44], [-7.23, 1.54, 21.12], [-7.21, -6.11, 21.11], [-2.45, 7.57, 21.19], [-6.28, 4.24, 21.13], [-7.74, 4.67, 18.67], [-5.81, 2.61, 18.84], [-4.92, 5.3, 18.98], [-8.9, 2.12, 18.99]], "largest_force_eV_per_A": 0.018}, "run_times": ["structure search with the learned potential PET-MAD and D3 (102 atoms): 112 s on 16 vCPUs (Intel Xeon).", "r²SCAN+rVV10 relaxation of a slab in our DFT code, 3 runs (42 to 102 atoms): 50 to 184 s each on 16 vCPUs (AMD EPYC, Intel Xeon).", "r²SCAN+rVV10 single point of a slab in our DFT code, 3 runs (42 to 102 atoms): 39 to 492 s each on 16 vCPUs (AMD EPYC, Intel Xeon)."]}